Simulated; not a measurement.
{"formula": "BaTm2CuO5", "space_group": "Pnma", "property": "relaxed structure and ground state", "method": {"name": "r²SCAN+D4", "program": "our DFT code", "in_general": "The crystal is relaxed with density functional theory in our DFT code, a plane-wave PAW code, using r²SCAN+D4, with spin. That is r²SCAN, a meta-GGA functional, with the D4 correction for dispersion forces. DFT starts from a learned potential's guess (PET-MAD or PET-OMat) where that lies near the starting structure, and from the starting structure too where the guess goes far. A few collinear magnetic orders are tried wherever a moment survives, and the relaxation keeps the starting symmetry unless such an order lowers it. All this is at 0 K, for perfectly ordered crystals, without zero-point energy, spin–orbit coupling or a Hubbard U. D4 adds an attraction between pairs of atoms, whose strength goes by their elements, their numbers of neighbours and their estimated charges, and a term for triples. For many elements the pairs' strength can change abruptly with the number of neighbours, which put steps of up to 40 meV per atom in the energies of their measured crystals as we scaled the cells. Such steps turned up with Be, Na, Mg, K, Ca, Cr, Mn, Fe, Co, Ni, Rb, Sr, Tc, Ru, Pd, In, Sn, Cs, Ba, Eu, Re, Os, Tl and Pb, though seldom with some of them. Smaller ones, of up to about 7 meV per atom, also turned up with some of the other elements, most often Mo and W.", "caveats": ["Tm's empty 4f level may really lie below the conduction band, and narrow the gap.", "Holding 4f in the core leaves false steps in formation energy. Beyond La's own error against measurement, our sesquioxides in plain r²SCAN are bound too weakly by 0.4 eV for each Pr, 0.25 for Nd and 0.1 for Sm, and too strongly by up to 0.1 for Tb to Er and 0.2 for Tm.", "The steps are smaller in alloys. The energy above competing phases mostly cancels these steps. A frozen 4f shell overstates the lanthanides' contraction. In our r²SCAN tests against measured cells, insulators' volumes were typically 2% too large with Pr or Nd and 1 to 2% too small with Dy to Tm, against 0.5% too large with Y, La or Lu.", "Our PAW files hold the 4f electrons of Tm in the core, as those of a trivalent ion, so its 4f moments and levels are left out unless a method treats that shell by name."]}, "notes": ["Tm is calculated as trivalent, with its 4f electrons held in the core, so their moment and levels are left out. Its PAW file is pslibrary's, regenerated by Quantum ESPRESSO 7.5's atomic code with an added f projector that was set by agreement with VASP.", "Holding 4f in the core leaves false steps in formation energy. Beyond La's own error against measurement, our sesquioxides in plain r²SCAN are bound too weakly by 0.4 eV for each Pr, 0.25 for Nd and 0.1 for Sm, and too strongly by up to 0.1 for Tb to Er and 0.2 for Tm. Gd's and Lu's, with 4f in the valence, are 0.15 and 0.2 too weak on that scale. The steps are smaller in alloys. The energy above competing phases mostly cancels these steps. A frozen 4f shell overstates the lanthanides' contraction. In our r²SCAN tests against measured cells, insulators' volumes were typically 2% too large with Pr or Nd and 1 to 2% too small with Dy to Tm, against 0.5% too large with Y, La or Lu. Tm's empty 4f level may really lie below the conduction band, and narrow the gap.", "The dispersion term of r²SCAN+D4 can change abruptly with an atom's number of neighbours. As we scaled measured crystals' cells, this put steps of up to 10 meV per atom in the energies of some with Ba. We didn't check this crystal or its elements' references for such a step. One could make its cell and energy wrong."], "structure": {"cell": {"a": 11.982, "b": 5.582, "c": 7.021}, "sites": [["Ba", "4c", 0.0954, 0.25, 0.0706], ["Tm", "4c", 0.2121, 0.25, 0.6166], ["Tm", "4c", 0.4258, 0.25, 0.8982], ["Cu", "4c", 0.3393, 0.25, 0.2848], ["O", "4c", 0.3984, 0.25, 0.5853], ["O", "8d", 0.0675, 0.5046, 0.6629], ["O", "8d", 0.2275, 0.0029, 0.3587]], "relaxed_in": "r²SCAN+D4", "starting_structure": "a calculated one from the Materials Project", "before_relaxation": {"space_group": "Pnma", "cell": {"a": 12.129, "b": 5.649, "c": 7.139}, "sites": [["Ba", "4c", 0.0961, 0.25, 0.0691], ["Tm", "4c", 0.213, 0.25, 0.6134], ["Tm", "4c", 0.4261, 0.25, 0.8972], ["Cu", "4c", 0.3392, 0.25, 0.2818], ["O", "4c", 0.3989, 0.25, 0.5869], ["O", "8d", 0.0682, 0.5034, 0.6592], ["O", "8d", 0.2277, 0.0021, 0.3574]]}}, "values": {"volume_Å3_per_atom": 13.05, "density_g_per_cm3": 8.75, "formation_energy_eV_per_atom": -3.109, "band_gap_eV": 1.59, "least_direct_gap_eV": 1.59, "magnetic_order_without_4f_moments": "antiferromagnetic", "net_spin_moment_without_4f_moments_μB_per_formula_unit": 0.0, "largest_atomic_spin_moment_without_4f_moments_μB": 0.63}, "notes_on_the_results": {"notes": ["Relaxed BaTm₂CuO₅: space group Pnma, 36 atoms in the primitive cell, 13.05 Å³ per atom, 8.75 g/cm³", "Neighbours: Ba has 11 O at 2.60 to 3.21 Å. Tm1 has 7 O at 2.24 to 2.33 Å. Tm2 has 7 O at 2.22 to 2.33 Å and 1 Cu at 2.91 Å. Cu has 5 O (2 at 1.96, 2 at 1.99 and 1 at 2.23 Å) and 2 Tm at 2.78 and 2.91 Å [CuO₅ square pyramid]. O1 has 2 Tm at 2.22 and 2.24 Å, 1 Cu at 2.23 Å and 3 Ba (1 at 2.60 and 2 at 2.79 Å). O2 and O3 have 1 Cu at 1.96 to 1.99 Å, 3 Tm at 2.25 to 2.33 Å and 2 Ba at 2.92 to 3.21 Å. The shortest Ba–Cu distance is 3.23 Å, Tm–Tm 3.24 Å, Ba–Tm 3.48 Å and Ba–Ba 3.74 Å.", "Formation energy: −3.109 eV per atom, from bcc Ba (space group Im-3m), hcp Tm (space group P6_3/mmc, with weak ferromagnetic 5d moments in r²SCAN+D4), fcc Cu (space group Fm-3m) and O₂ molecules.", "Magnetism: antiferromagnetic, with no net moment. Spins are opposed in half of the Cu–Cu pairs at 4.97 Å and in all at 5.58 Å. The spins form alternating (011) layers, 4.4 Å apart. The moments within atomic spheres, whose radii are about 0.4 of each atom's shortest bond and so grow with it, are Cu ±0.63, O2 ±0.08, O3 ±0.09 μB. Tm's 4f moment is left out, since its 4f electrons are held in the core.", "This is the lowest state found from 14 collinear starts. On the structure relaxed from parallel spins, rougher runs with fewer k-points give the states these energies in meV per Cu, by the share of Cu–Cu pairs that are opposed: this order (half at 4.97 Å, half at 5.64 Å, none at 6.01 Å and all at 7.02 Å), −11.1; half at 4.97 Å, half at 5.64 Å, none at 6.01 Å and none at 7.02 Å, −11.1; none at 4.97 Å, all at 5.64 Å, all at 6.01 Å and none at 7.02 Å, −8.4; half at 4.97 Å, half at 5.64 Å, half at 6.01 Å and all at 7.02 Å, −7.6; all at 4.97 Å, none at 5.64 Å, all at 6.01 Å and none at 7.02 Å, −6.6; parallel, 0. With the full k-points, and relaxed only where that promised a gain, this state lies 11.1 meV per Cu below parallel spins. Relaxing this order promised next to no gain, so its structure is the one to which the parallel start relaxed. The list leaves out further states, from −7.6 up.", "Band gap (r²SCAN+D4): 1.59 eV, direct. That is in the zone of the magnetic cell, which is twice as large as the crystal's primitive cell and folds its bands."]}, "run_times": {"this_calculation": ["The learned potential PET-OMat, first guess at the structure, which DFT may not use (36 atoms): 10 s on 4 vCPUs (AMD EPYC).", "Our DFT code, r²SCAN+D4 single point, 18 runs (spin-polarised): from 12 s (36 atoms, 36 k-points, light settings) to 1.7 min (72 atoms, 48 k-points) on 16 vCPUs, summing to 12 min.", "Our DFT code, r²SCAN+D4 single point (36 atoms, 36 k-points, light settings): 21 s on 4 vCPUs (AMD EPYC).", "Our DFT code, r²SCAN+D4 relaxation (36 atoms, 48 k-points, spin-polarised, 5 steps): 69 s on 16 vCPUs (Intel Xeon).", "Our DFT code, r²SCAN+D4 single point with band energies, 3 runs (72 atoms, 48 k-points, spin-polarised): from 95 s (bands at 33 k-points) to 2.3 min (bands at 55 k-points) on 16 vCPUs (AMD EPYC), summing to 5.7 min.", "Together these used 5.0 vCPU-hours."]}}